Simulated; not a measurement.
{"formula": "Y3Ga4", "space_group": "Cmcm", "property": "optical response and colour of a metal", "method": {"name": "r²SCAN", "program": "dft", "known_error": "In our tests on 21 metals, its reflectance near 633 nm missed the measured one by 4 percentage points in the median, but by 19 to 28 in copper, TiN and AuAl₂, and in an earlier test by 38 in VN."}, "notes": ["The spectrum is that of independent particles, without local fields or spin–orbit coupling. The free electrons' damping isn't calculated, but taken as 0.1 eV. The transitions between bands are smeared by 0.1 eV, and their lifetimes, which would smooth peaks and dips, are left out.", "A reflectance is a flat surface's at normal incidence, and the colour is that of its mirror reflection in daylight. They and ε are means over polarisations. The film is free-standing and has that mean ε, and the sunlight is AM1.5G. The sphere is far smaller than the wavelength, and a value for a range is a mean over photon energy.", "The lowest plasmon is taken as the first energy at which ε₁ rises through zero with an ε₂ under 2, or under 5 if that zero is sharp. The strongest peak of energy loss can lie far higher. Over 8 eV ε₁ often grazes zero, so the plasmon can be many eV wide, and another zero could have counted. Its energy hasn't been tested against measurement."], "structure": {"cell": {"a": 4.14, "b": 10.805, "c": 13.89}, "sites": [["Y", "4c", 0, 0.0012, 0.25], ["Y", "8f", 0, 0.2946, 0.1013], ["Ga", "4a", 0, 0, 0], ["Ga", "4c", 0, 0.7237, 0.25], ["Ga", "8f", 0, 0.4179, 0.6009]], "relaxed_in": "r²SCAN", "starting_structure": "a calculated one from the Alexandria database"}, "values": {"unscreened_plasma_energy_of_free_electrons_eV": 2.59, "least_unscreened_plasma_energy_over_polarisations_eV": 1.83, "polarisation_of_plasmon_and_onset": "along a", "lowest_plasmon_eV": 13.79, "interband_onset_eV": null, "reflectance_percent": {"450 nm": 44, "550 nm": 44, "633 nm": 46, "650 nm": 47}, "permittivity_at_633_nm": {"ε1": 1.1, "ε2": 14}, "interband_ε2": {"0.5 eV": 95, "0.75 eV": 59, "1 eV": 30, "1.25 eV": 26, "1.5 eV": 18, "2 eV": 14, "3 eV": 14, "5 eV": 9.4}, "colour_CIELAB": {"L*": 73, "a*": 1, "b*": 0, "C*": 1}, "sunlight_absorbed_by_an_opaque_piece_percent": 45, "daylight_through_a_10_nm_film_percent": 32, "width_of_hyperbolic_range_eV": 0.0, "absorption_of_a_small_sphere_in_water_um2_per_um3": {"400 to 700 nm": 16, "700 to 1350 nm": 7.1}, "mean_interband_ε2_from_800_to_2500_nm": 42}, "ground_state": {"method": "r²SCAN", "program": "dft", "energy_above_hull_meV_per_atom": 77, "magnetic_order": "none"}, "notes_on_the_results": {"notes": ["The free electrons' plasma energy is 2.59 eV (3.3 along a, 2.4 along b and 1.8 along c). The plasmon is given for light polarised along a, where the crystal conducts best. That polarisation's ε₁ first rises through zero at 1.99 eV, but with an ε₂ of 12 that is too damped to count as a plasmon. The lowest zero that is sharp, or has little loss, is the plasmon at 13.79 eV.", "For light polarised along a, the ε₂ of the transitions between bands is already over 1 at 0.3 eV, the lowest energy that is looked at, so no onset is given. A clear window, in which it stays under 1 just above the plasmon, is looked for only where the plasmon lies under 5 eV.", "At 633 nm, by axis, ε is −0.31 + 13i along a, 2.4 + 10i along b and 1.1 + 20i along c. Depending on the polarisation, it reflects 47% along a, 38% along b and 53% along c, a contrast of 14 points by the unrounded values.", "The absorption of a small sphere of it in water has no strong, clear peak between 0.5 and 5 eV, but rises to 56 μm² per μm³ by 5 eV. The sphere's plasmon needs ε₁ near −3.5 and a small ε₂.", "From 3.05 eV to 4.08 eV, ε₁ is negative for one polarisation and positive for another, and that is the widest of several such stretches. But to count as hyperbolic it has to be larger in size than ε₂ in both, and no such range is 0.05 eV wide. Within that stretch it comes nearest at 3.44 eV, where ε is −1.9 + 12i along a, 1.4 + 13i along b and 1.8 + 12i along c.", "The remaining notes are on the crystal's structure and ground state.", "Another structure of this formula, one from our own calculations in space group Immm, lies 75 meV per atom below the crystal."]}, "run_times": {"this_property": ["r²SCAN single point with independent-particle optics (14 atoms, 192 k-points, 205 bands, k·p interpolation between the k-points): 3.0 min on 4 vCPUs (Intel Xeon)."]}}